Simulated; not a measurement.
{"formula": "UCoGa", "space_group": "P-62m", "property": "magnetic ground state among collinear orders", "method": {"name": "r²SCAN", "program": "dft", "known_error": "On compounds of Ce, Yb and the actinides in our tests, it told rightly whether a magnet has a net moment or is an antiferromagnet in 29 of 41, and gave moments to 30 of 43 that have no magnetic order."}, "notes": ["The moments are spins alone, and a site's is that within a sphere whose radius is about 0.4 of its atom's shortest bond.", "A label such as Co1 counts that element's sites, in the structure's order.", "The values with spin–orbit coupling rest on a further run, with no atom moved and the spins started along c. All the others leave it out.", "Moments that are too large can reverse the polarisation's sign, as they do in iron.", "A partly filled 5f shell has several states in r²SCAN, and a calculation can end in one that is up to 0.1 eV per atom above the lowest, with another gap and another ranking of the magnetic orders. In our tests, r²SCAN's volumes for metals with moments on uranium ran from 4% too small to 7% too large.", "The moments on uranium are the spins alone, without the orbital moment, which opposes the spin and is usually as large or larger. The real moments on uranium, and their order, may be quite different, and in many such metals they vanish.", "In our tests r²SCAN made most magnetic metals' net moments too large, a few by over half. A weak moment can be several times too large, and even a large one may not be real.", "DFT can miss strong correlation in the 5f bands of uranium, so the real states at the Fermi level may be quite different."], "caution": "Some of these results are doubtful; see the notes after them.", "values": {"magnetic_order": "ferrimagnetic", "kind_of_order_is_decided_in_this_method": true, "net_moment_μB_per_formula_unit": 1.6, "magnetisation_T": 0.37, "site_moments_μB": {"U": 1.81, "Co1": -0.65, "Co2": -0.75}, "spin_polarisation_at_fermi_level_percent": -6, "with_spin_orbit": {"sizes_of_spin_moments_μB": {"U": 1.63, "Co": {"from": 0.54, "to": 0.65}}, "net_spin_moment_μB_per_formula_unit": 1.48}, "without_it_on_the_same_k_points": {"sizes_of_spin_moments_μB": {"U": 1.82, "Co": 0.72}, "net_spin_moment_μB_per_formula_unit": 1.6}, "list_of_orders": [{"order": "the ground state's order (spins opposed in all of the Co2–U pairs at 2.79 Å, all of the Co1–U pairs at 2.83 Å and none of the U–U pairs at 3.42 Å)", "energy_meV_per_magnetic_atom": 0}, {"order": "spins opposed in all of the Co1–U pairs at 2.83 Å and 2/3 of the U–U pairs at 3.42 Å (0.8 μB on only 1/3 of the Co)", "energy_meV_per_magnetic_atom": 21}, {"order": "spins opposed in all of the Co1–U pairs at 2.83 Å and none of the U–U pairs at 3.42 Å (0.7 μB on only 1/3 of the Co)", "energy_meV_per_magnetic_atom": 34}]}, "measured": ["The measured magnetic order of its U atoms is ferromagnetic, at 2 K, by magnetisation measurements, on a single crystal (Míšek et al., arXiv:1611.03276, 2016).", "A real order can be non-collinear, or repeat over a longer distance than any of the few arrangements that are calculated.", "Measured: ordered moment 0.74 μB (hexagonal ZrNiAl-type, single crystal, for U, 2 K, SQUID magnetometry).", "Measured: saturation moment per atom 0.2167 μB (spontaneous magnetization).", "Measured: saturation moment per atom 0.1867 μB (1.8 K, spontaneous magnetisation along c)."], "structure": {"cell": {"a": 6.631, "c": 3.931}, "sites": [["U", "3f", 0.4272, 0, 0], ["Co", "1a", 0, 0, 0], ["Co", "2d", "1/3", "2/3", 0.5], ["Ga", "3g", 0.7652, 0, 0.5]], "relaxed_in": "r²SCAN", "starting_structure": "a calculated one from the Materials Project"}, "ground_state": {"method": "r²SCAN", "program": "dft", "energy_above_hull_meV_per_atom": 0}, "notes_on_the_results": {"notes": ["By their coarse meshes of k-points, the list's energies can be several meV off.", "The polarisation is averaged over about 0.1 eV, and is negative since it favours the minority spin.", "Spins are opposed in all of the Co2–U pairs at 2.79 Å and in all of the Co1–U pairs at 2.83 Å.", "This is the lowest state found from 18 collinear starts. The list's distances and energies, per U or Co atom, are from rougher runs with fewer k-points, on the structure relaxed from parallel spins. Some spins of a parallel start turned over by themselves, so there is no relaxed parallel state to compare with. The list leaves out further states, from +38 up."]}}